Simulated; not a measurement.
{"formula": "PbCd2CoF8", "space_group": "P2/m", "property": "relaxed structure and formation energy", "method": {"name": "r²SCAN+U (U = 2.3 eV on Co)", "program": "dft", "known_error": "On oxides and halides with a U in our tests, it missed measured formation enthalpies by 0.03 eV per atom and volumes by 1% on average. Its competing phases and elements may have used any of our builds. Put on one zero, their energies agreed within 0.13 meV per atom in nine of ten, but about one magnetic run in fifty ended in another state."}, "notes": ["The values with spin–orbit coupling rest on a further run, with no atom moved and the spins started along c. All the others leave it out. In our tests on four compounds of Pb, formation energies lay 0.12 eV per atom below measured enthalpies on average without the coupling, and 0.03 below with it.", "The hull is built from a list of measured and predicted phases of these elements, in the same method. Most of those were relaxed by a learned potential and then loosely by DFT, which in a few left the potential's cell as it was.", "The energies of the metals with a U, and of O₂, F₂ and Cl₂, each have a shift that is fitted to measured formation enthalpies.", "In our tests on fluorides of Cr and Co, the method favoured the metal's higher valence by about 0.2 eV per metal atom, which bears on the energy above the hull.", "A label such as F1 counts that element's sites, in the structure's order.", "The formation energy is relative to fcc Pb, hcp Cd, Co's fitted energy and F₂'s fitted energy.", "Our list of phases has no other structure of this formula, so none was compared.", "Its gap is called direct or indirect in the zone of the magnetic cell, which is twice as large as the crystal's primitive cell and folds its bands.", "In our tests on five chlorides and bromides, the gap in r²SCAN with a U was up to 1.5 eV too narrow. We have tested no fluoride, whose gap may be several eV too narrow.", "With spin–orbit coupling a gap in r²SCAN+U is usually too narrow, so it needn't be nearer the real one than the gap without.", "r²SCAN+U can choose the wrong magnetic order, or give one to a crystal that really has none."], "caution": "Some of these results are doubtful; see the notes after them.", "structure": {"cell": {"a": 3.948, "b": 7.517, "c": 5.418, "beta": 86.74}, "sites": [["Pb", "1a", 0, 0, 0], ["Cd", "2l", 0.5, 0.2665, 0.5], ["Co", "1b", 0, 0.5, 0], ["F", "2m", 0.5127, 0, 0.7269], ["F", "2n", 0.4621, 0.5, 0.7689], ["F", "4o", 0.023, 0.2801, 0.2501]], "relaxed_in": "r²SCAN+U (U = 2.3 eV on Co)", "before_relaxation": {"source": "a calculated one from the Alexandria database", "space_group": "P2/m", "cell": {"a": 4.64, "b": 7.294, "c": 5.381, "beta": 90.15}, "sites": [["Pb", "1a", 0, 0, 0], ["Cd", "2l", 0.5, 0.2645, 0.5], ["Co", "1b", 0, 0.5, 0], ["F", "2m", 0.4194, 0, 0.7307], ["F", "2n", 0.3414, 0.5, 0.7469], ["F", "4o", 0.1319, 0.2837, 0.2285]]}}, "values": {"formation_energy_eV_per_atom": -2.435, "energy_above_hull_meV_per_atom": 53, "band_gap_eV": 3.67, "gap_is_direct": true, "least_direct_gap_eV": 3.67, "density_g_per_cm3": 6.65, "volume_Å3_per_atom": 13.38, "magnetic_order": "antiferromagnetic", "kind_of_order_is_decided_in_this_method": true, "net_moment_μB_per_formula_unit": 0.0, "formation_energy_with_spin_orbit_eV_per_atom": -2.402, "band_gap_with_spin_orbit_eV": 3.56, "dimensions_of_bonding": 3, "is_polar": false, "nearest_neighbours_Å": {"Co–F": 2.14, "Cd–F": 2.28, "Pb–F": 2.44}, "neighbours": {"Pb": "8 F (2 at 2.44, 2 at 2.49 and 4 at 2.51 Å) [PbF₈ cube]", "Cd": "8 F at 2.28 to 2.41 Å [CdF₈ cube]", "Co": "8 F (4 at 2.14, 2 at 2.15 and 2 at 2.53 Å) [CoF₈ cube]", "F1": "2 Cd at 2.35 Å and 2 Pb at 2.44 and 2.49 Å", "F2": "2 Co at 2.15 and 2.53 Å and 2 Cd at 2.28 Å", "F3": "1 Co at 2.14 Å, 2 Cd at 2.38 and 2.41 Å and 1 Pb at 2.51 Å"}, "shortest_distances_of_other_pairs_Å": {"Cd–Cd": 3.51, "Cd–Co": 3.7, "Pb–Co": 3.76, "Pb–Cd": 3.83, "Pb–Pb": 3.95, "Co–Co": 3.95}, "lowest_mixture_of_other_formulas": [{"formula": "CdF2", "space_group": "Fm-3m", "share_of_atoms": 0.5, "formation_energy_eV_per_atom": -2.509, "structure_is_from": "the Materials Project"}, {"formula": "CoF2", "space_group": "P4_2/mnm", "share_of_atoms": 0.25, "formation_energy_eV_per_atom": -2.363, "structure_is_from": "the Materials Project"}, {"formula": "PbF2", "space_group": "Fm-3m", "share_of_atoms": 0.25, "formation_energy_eV_per_atom": -2.571, "structure_is_from": "the Materials Project"}], "energy_above_that_mixture_meV_per_atom": 53}, "notes_on_the_results": {"notes": ["DFT reaches this structure both by itself and after a learned potential has taken the relaxation's first steps. No distortion of lower symmetry was looked for, except any that an order of spins or orbitals brings, so the crystal may be unstable against one.", "The crystal's relaxation moved far from the starting structure.", "Through its 8 F, Pb shares edges with 2 Pb, 8 Cd and 2 Co. Through its 8 F, Cd shares edges with 4 Pb, 4 Cd and 4 Co. Through its 8 F, Co shares edges with 2 Pb, 8 Cd and 2 Co.", "Occupations of the d shells' natural orbitals, out of 1 for each spin, with U = 2.3 eV on Co: Co, majority 1.00 × 5 and minority 1.00 × 2, 0.07 × 2, 0.03.", "The electrons with a U may settle in several states, and this is the lowest that a search found in this cell."]}, "run_times": {"relaxation_and_ground_state": ["The learned potential PET-OMat, first guess at the structure, which DFT may not use (12 atoms): 8 s on 4 vCPUs (AMD EPYC).", "r²SCAN+U single point, 22 runs: from 9 s (12 atoms, 36 k-points, light settings) to 36 s (12 atoms, 126 k-points, spin-polarised, light settings) on 4 vCPUs (Intel Xeon), summing to 9.5 min.", "r²SCAN+U single point, 6 runs (spin-polarised): from 21 s (24 atoms, 48 k-points, light settings) to 85 s (24 atoms, 128 k-points) on 16 vCPUs (Intel Xeon), summing to 3.4 min.", "r²SCAN+U search for the lowest filling of the orbitals, 3 runs (spin-polarised, light settings): from 74 s (24 atoms, 9 k-points) to 2.9 min (12 atoms, 16 k-points) on 4 vCPUs (Intel Xeon), summing to 6.7 min.", "r²SCAN+U relaxation, 5 runs (12 atoms, spin-polarised): from 11 s (60 k-points, 2 steps) to 28 s (60 k-points, 10 steps) on 16 vCPUs, summing to 94 s.", "r²SCAN+U single point with band energies, 4 runs (24 atoms, spin-polarised): from 21 s (3×3×3 k-mesh, bands at 11 k-points) to 59 s (128 k-points, bands at 84 k-points) on 16 vCPUs (Intel Xeon), summing to 2.5 min.", "r²SCAN+U+SOC single point with band energies, 2 runs (24 atoms, 3×3×3 k-mesh): 52 s (bands at 11 k-points) and 56 s (with a search for the band edges over many further k-points) on 16 vCPUs (Intel Xeon).", "Together these used 3.6 vCPU-hours."]}}